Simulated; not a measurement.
{"material": "amorphous HfO₂ on InSb", "family": "amorphous insulators on silicon, germanium and other cubic channels", "design": {"channel": "InSb", "host": "Hf", "guest": null, "share": 0.2, "nitrogen": 0}, "what": "one periodic stack of amorphous HfO₂ and InSb(001), with two interfaces", "formula": "Hf58In48O128Sb40", "method": "A stack is periodic, with two abrupt interfaces on InSb(001), and has no native oxide, interlayer, hydrogen or fixed charge. Both of the channel's faces end in In. The insulator has just enough extra anions to take the electrons of the faces' cut bonds. The insulator was melted and quenched between the faces by the learned potential PET-MAD, with every mass set to 25 u, under restraints that keep the channel whole, its back bonds free of anions, the anions apart and the film unpolarised. Then r²SCAN relaxed it for up to about eight steps at one k-point, with the channel's inner planes held, and lined up the two sides by the potentials at their atoms. The insulator's edges are medians over 6 cells of the glass alone, which PET-MAD quenched and r²SCAN relaxed. They are from PBE0 with 1/ε∞ of exact exchange, in one snapshot of PET-MAD's zero-point and 300 K vibrations. The channel's edges are HSE06's at r²SCAN's lattice, with the valence edge raised as spin–orbit coupling raises r²SCAN's. The code is our DFT code, but for the channel's lattice and spin–orbit shift and the glass's ε∞, which are VASP's.", "check_against_measurements": {"summary": "This method failed its check, against internal photoemission from one group on 12 channels and photoemission from seven groups on silicon. Between channels, a change in the insulator's conduction edge over the channel's valence edge was 0.68 eV off (root mean square), where 0.5 was allowed and predicting no change gives 0.70. A change of insulator was 0.69 eV off for electrons, against 0.64, and 0.87 for holes, against 0.92. Without silica, both were about twice as far off as predicting no change. Against internal photoemission, the conduction edges of insulators other than silica lay 0.5 eV too low on silicon, on average, and 0.5 eV too high on germanium. Barriers for holes were 0.7 eV too high on average, and Al₂O₃'s and HfO₂'s on silicon 0.9 to 2.3 eV too high. Nine of the alloy channels weren't compared, SiGe among them. The channel's gap, which the barrier for electrons subtracts, is unchecked, as are the density, the permittivity and the bonds.", "properties": {}}, "caveats": ["The potential feels no long-range field, and it sets where the ions near the interface end up, and so the interface's dipole. Melting eight pairs again in r²SCAN moved their mean barriers by up to 0.7 eV, and the standard errors leave that out.", "A stack has a gap if r²SCAN gives it over 0.3 eV at its one k-point. The others are averaged in, and the mean is unsound if they are the majority.", "By our own rule, a cell is partly crystallised if its cations' strongest Bragg peak is over half a perfect crystal's. Glassy ones have 0.15 to 0.4 of it, and some lie between.", "The hybrid's gaps of these glasses can miss those of real films by about 2 eV either way. Silica's is 9.9 eV against a measured 8.9 (Afanas'ev and Stesmans, 2000)."], "caution": "Some of these results are doubtful; see the notes after them.", "this_stack": {"electron_barrier_ev": 3.099, "hole_barrier_ev": 3.117, "r2scan_gap_at_one_k_point_ev": 1.07}, "mean_of_all_stacks": {"electron_barrier_ev": 3.349, "hole_barrier_ev": 2.868, "percent_with_a_gap": 100.0}, "partly_crystallised": false, "strongest_bragg_peak_of_the_cations": 0.269, "mean_atom_of_the_channel_faces": {"bonds_to_insulator_anions": 2.312, "bonds_to_insulator_cations": 0.062, "bonds_along_the_face": 0.0, "share_with_under_four_bonds": 0.062}, "largest_force_left_ev_angstrom": 0.116, "quench_ps": 14.1, "structure_from_learned_potential": {"lattice_angstrom": [[13.113, 0.0, 0.0], [0.0, 13.113, 0.0], [0.0, 0.0, 32.858]], "sites_fractional": [["In", 0.0169, 0.0275, 0.5105], ["In", 0.2089, 0.2498, 0.5102], ["In", 0.9803, 0.4993, 0.4954], ["In", 0.2558, 0.7765, 0.4997], ["In", 0.4706, 0.9791, 0.4937], ["In", 0.7303, 0.1951, 0.4944], ["In", 0.514, 0.5067, 0.4882], ["In", 0.754, 0.7654, 0.5036], ["Sb", 0.1247, 0.3816, 0.4493], ["Sb", 0.3529, 0.1322, 0.4541], ["Sb", 0.12, 0.8909, 0.4518], ["Sb", 0.3699, 0.6343, 0.4497], ["Sb", 0.6303, 0.3575, 0.4486], ["Sb", 0.8844, 0.1126, 0.4465], ["Sb", 0.6244, 0.8762, 0.4496], ["Sb", 0.8561, 0.6276, 0.4487], ["In", 0.9998, 0.2525, 0.3995], ["In", 0.2498, 0.0024, 0.3989], ["In", 0.9977, 0.7508, 0.4019], ["In", 0.2532, 0.5036, 0.3994], ["In", 0.4926, 0.2446, 0.4009], ["In", 0.7495, 0.9988, 0.3981], ["In", 0.4994, 0.7504, 0.3994], ["In", 0.7437, 0.4906, 0.3984], ["Sb", 0.125, 0.125, 0.3492], ["Sb", 0.375, 0.375, 0.3492], ["Sb", 0.125, 0.625, 0.3492], ["Sb", 0.375, 0.875, 0.3492], ["Sb", 0.625, 0.125, 0.3492], ["Sb", 0.875, 0.375, 0.3492], ["Sb", 0.625, 0.625, 0.3492], ["Sb", 0.875, 0.875, 0.3492], ["In", 0.0, 0.0, 0.2993], ["In", 0.25, 0.25, 0.2993], ["In", 0.0, 0.5, 0.2993], ["In", 0.25, 0.75, 0.2993], ["In", 0.5, 0.0, 0.2993], ["In", 0.75, 0.25, 0.2993], ["In", 0.5, 0.5, 0.2993], ["In", 0.75, 0.75, 0.2993], ["Sb", 0.125, 0.375, 0.2494], ["Sb", 0.375, 0.125, 0.2494], ["Sb", 0.125, 0.875, 0.2494], ["Sb", 0.375, 0.625, 0.2494], ["Sb", 0.625, 0.375, 0.2494], ["Sb", 0.875, 0.125, 0.2494], ["Sb", 0.625, 0.875, 0.2494], ["Sb", 0.875, 0.625, 0.2494], ["In", 0.0, 0.25, 0.1995], ["In", 0.25, 0.0, 0.1995], ["In", 0.0, 0.75, 0.1995], ["In", 0.25, 0.5, 0.1995], ["In", 0.5, 0.25, 0.1995], ["In", 0.75, 0.0, 0.1995], ["In", 0.5, 0.75, 0.1995], ["In", 0.75, 0.5, 0.1995], ["Sb", 0.125, 0.125, 0.1497], ["Sb", 0.375, 0.375, 0.1497], ["Sb", 0.125, 0.625, 0.1497], ["Sb", 0.375, 0.875, 0.1497], ["Sb", 0.625, 0.125, 0.1497], ["Sb", 0.875, 0.375, 0.1497], ["Sb", 0.625, 0.625, 0.1497], ["Sb", 0.875, 0.875, 0.1497], ["In", 0.9863, 0.0084, 0.1004], ["In", 0.2486, 0.2543, 0.1007], ["In", 0.9887, 0.5095, 0.0972], ["In", 0.2543, 0.7459, 0.1013], ["In", 0.5084, 0.9904, 0.0964], ["In", 0.756, 0.2457, 0.0986], ["In", 0.4966, 0.5033, 0.1005], ["In", 0.7493, 0.7536, 0.095], ["Sb", 0.1239, 0.3781, 0.0509], ["Sb", 0.382, 0.1322, 0.054], ["Sb", 0.1228, 0.8806, 0.0592], ["Sb", 0.3905, 0.6413, 0.0496], ["Sb", 0.6257, 0.3756, 0.0555], ["Sb", 0.869, 0.1214, 0.0424], ["Sb", 0.6228, 0.873, 0.0348], ["Sb", 0.8905, 0.6503, 0.0458], ["In", 0.0284, 0.2285, 0.0022], ["In", 0.2257, 0.0312, 0.0157], ["In", 0.0324, 0.7967, 0.9915], ["In", 0.2774, 0.4912, 0.0112], ["In", 0.4979, 0.2647, 0.0049], ["In", 0.7224, 0.0307, 0.984], ["In", 0.5149, 0.7204, 0.9811], ["In", 0.7472, 0.5135, 0.0137], ["O", 0.9652, 0.0546, 0.7791], ["O", 0.6668, 0.0614, 0.8085], ["O", 0.9869, 0.3922, 0.6918], ["O", 0.399, 0.4138, 0.5097], ["O", 0.4088, 0.4104, 0.7947], ["Hf", 0.6821, 0.3258, 0.586], ["O", 0.8242, 0.754, 0.6917], ["O", 0.2268, 0.9441, 0.9626], ["O", 0.4432, 0.9966, 0.945], ["O", 0.3644, 0.7579, 0.9509], ["Hf", 0.828, 0.2871, 0.7191], ["O", 0.38, 0.9326, 0.7187], ["O", 0.5507, 0.3205, 0.5605], ["Hf", 0.6196, 0.0554, 0.582], ["Hf", 0.3105, 0.0595, 0.8355], ["Hf", 0.4005, 0.3567, 0.5622], ["Hf", 0.3544, 0.5936, 0.8065], ["O", 0.5728, 0.0594, 0.6963], ["Hf", 0.0369, 0.5395, 0.6725], ["Hf", 0.5349, 0.4309, 0.8468], ["O", 0.7069, 0.2039, 0.6992], ["O", 0.6167, 0.3465, 0.6425], ["Hf", 0.7472, 0.036, 0.8637], ["Hf", 0.2786, 0.3474, 0.8278], ["O", 0.8732, 0.391, 0.0085], ["O", 0.3079, 0.1489, 0.7185], ["Hf", 0.0205, 0.2592, 0.6574], ["O", 0.1191, 0.6944, 0.9547], ["O", 0.9197, 0.3298, 0.6152], ["Hf", 0.2831, 0.2678, 0.6754], ["Hf", 0.3398, 0.8987, 0.9255], ["O", 0.7555, 0.9811, 0.5964], ["Hf", 0.7262, 0.8534, 0.7304], ["O", 0.8956, 0.0888, 0.5483], ["O", 0.3061, 0.388, 0.7135], ["O", 0.2209, 0.8112, 0.8948], ["Hf", 0.7599, 0.6012, 0.6785], ["O", 0.6113, 0.5778, 0.5279], ["Hf", 0.825, 0.5013, 0.8564], ["O", 0.9418, 0.6098, 0.5558], ["O", 0.3451, 0.6633, 0.8677], ["O", 0.1975, 0.5478, 0.6556], ["O", 0.8869, 0.55, 0.6483], ["O", 0.037, 0.939, 0.5725], ["Hf", 0.9975, 0.6535, 0.9119], ["O", 0.9747, 0.8645, 0.7248], ["Hf", 0.7863, 0.7443, 0.84], ["Hf", 0.673, 0.1038, 0.7467], ["O", 0.9377, 0.3035, 0.762], ["O", 0.3499, 0.2075, 0.5556], ["O", 0.1341, 0.0446, 0.721], ["O", 0.4877, 0.5069, 0.5967], ["Hf", 0.4938, 0.4304, 0.6544], ["Hf", 0.9615, 0.8127, 0.6642], ["O", 0.5216, 0.4779, 0.9136], ["O", 0.75, 0.4636, 0.9456], ["O", 0.6013, 0.5631, 0.6586], ["Hf", 0.4259, 0.8605, 0.5833], ["Hf", 0.0182, 0.0793, 0.8347], ["Hf", 0.3735, 0.6276, 0.6103], ["O", 0.4237, 0.1254, 0.87], ["O", 0.3765, 0.6059, 0.7447], ["O", 0.4926, 0.7112, 0.5898], ["O", 0.3931, 0.3915, 0.9933], ["Hf", 0.9803, 0.021, 0.7214], ["O", 0.7916, 0.9941, 0.925], ["O", 0.1771, 0.9199, 0.6544], ["Hf", 0.54, 0.1442, 0.8276], ["O", 0.1359, 0.2527, 0.7091], ["O", 0.9482, 0.9711, 0.6602], ["O", 0.9543, 0.3946, 0.5418], ["O", 0.4859, 0.7614, 0.6842], ["Hf", 0.7335, 0.5101, 0.7658], ["Hf", 0.9014, 0.4827, 0.5905], ["O", 0.4507, 0.2592, 0.9414], ["O", 0.0128, 0.2374, 0.829], ["Hf", 0.2798, 0.7975, 0.8397], ["O", 0.4727, 0.0049, 0.5578], ["O", 0.0326, 0.4608, 0.7991], ["O", 0.5647, 0.2845, 0.8437], ["Hf", 0.8671, 0.2724, 0.8162], ["O", 0.1257, 0.516, 0.7264], ["O", 0.2954, 0.5254, 0.9444], ["O", 0.0589, 0.7662, 0.62], ["O", 0.4179, 0.7593, 0.8017], ["Hf", 0.435, 0.8975, 0.7734], ["O", 0.5526, 0.2031, 0.7661], ["Hf", 0.983, 0.7589, 0.5623], ["O", 0.019, 0.6846, 0.7919], ["Hf", 0.1753, 0.8633, 0.5983], ["O", 0.0173, 0.9643, 0.876], ["O", 0.1345, 0.7708, 0.5452], ["Hf", 0.0457, 0.2915, 0.8858], ["Hf", 0.9421, 0.2365, 0.5622], ["O", 0.577, 0.8852, 0.745], ["Hf", 0.1964, 0.4412, 0.604], ["O", 0.0024, 0.2988, 0.945], ["O", 0.2786, 0.964, 0.575], ["O", 0.3933, 0.8425, 0.523], ["O", 0.2251, 0.3598, 0.5557], ["O", 0.3942, 0.9531, 0.6403], ["O", 0.6372, 0.7711, 0.8393], ["Hf", 0.5181, 0.9116, 0.6777], ["O", 0.7415, 0.474, 0.588], ["O", 0.8544, 0.5849, 0.7322], ["O", 0.6731, 0.4722, 0.8677], ["O", 0.4977, 0.5838, 0.832], ["O", 0.6822, 0.7584, 0.5604], ["Hf", 0.0659, 0.3836, 0.7511], ["O", 0.9269, 0.7609, 0.8723], ["O", 0.7578, 0.4232, 0.7148], ["O", 0.7779, 0.9924, 0.7328], ["Hf", 0.9144, 0.0049, 0.6004], ["O", 0.137, 0.6225, 0.8824], ["O", 0.2228, 0.6866, 0.8049], ["Hf", 0.5048, 0.7287, 0.8608], ["Hf", 0.5146, 0.6266, 0.7069], ["O", 0.1281, 0.1182, 0.9765], ["O", 0.3943, 0.5681, 0.6667], ["Hf", 0.12, 0.0213, 0.9268], ["Hf", 0.3628, 0.0882, 0.5921], ["Hf", 0.249, 0.6665, 0.9227], ["O", 0.052, 0.4917, 0.612], ["O", 0.251, 0.0107, 0.8885], ["O", 0.3166, 0.1991, 0.8056], ["Hf", 0.1968, 0.1671, 0.7589], ["O", 0.4648, 0.2819, 0.687], ["O", 0.556, 0.6957, 0.9161], ["O", 0.0166, 0.6822, 0.694], ["O", 0.8941, 0.3582, 0.8761], ["O", 0.9647, 0.563, 0.8619], ["Hf", 0.2721, 0.0086, 0.6838], ["O", 0.3864, 0.3839, 0.8709], ["O", 0.8023, 0.8991, 0.8565], ["Hf", 0.7169, 0.8308, 0.6132], ["O", 0.4992, 0.126, 0.6176], ["O", 0.6811, 0.1791, 0.6115], ["Hf", 0.8912, 0.4079, 0.952], ["O", 0.6048, 0.4303, 0.7839], ["O", 0.9321, 0.1754, 0.6962], ["O", 0.7741, 0.2133, 0.7701], ["O", 0.2805, 0.1289, 0.6422], ["O", 0.1749, 0.3098, 0.7813], ["O", 0.6154, 0.0961, 0.8829], ["O", 0.8559, 0.1322, 0.8488], ["O", 0.6317, 0.6049, 0.981], ["O", 0.67, 0.8643, 0.6727], ["O", 0.7268, 0.6782, 0.6264], ["O", 0.8088, 0.7866, 0.7767], ["Hf", 0.93, 0.7142, 0.7478], ["O", 0.8781, 0.8304, 0.6091], ["O", 0.1613, 0.0824, 0.8108], ["Hf", 0.6194, 0.6085, 0.5851], ["O", 0.3046, 0.7689, 0.6036], ["O", 0.8957, 0.8234, 0.5217], ["O", 0.8053, 0.4111, 0.8058], ["O", 0.2866, 0.5456, 0.577], ["O", 0.7875, 0.6036, 0.8108], ["O", 0.2906, 0.9217, 0.8037], ["O", 0.4502, 0.0282, 0.802], ["O", 0.0116, 0.9362, 0.9532], ["O", 0.9868, 0.1485, 0.6133], ["O", 0.5113, 0.4635, 0.7142], ["O", 0.9204, 0.7636, 0.9479], ["O", 0.2373, 0.4961, 0.8147], ["O", 0.6386, 0.0932, 0.5255], ["O", 0.7907, 0.268, 0.5477], ["O", 0.0684, 0.1837, 0.5286], ["Hf", 0.5054, 0.1216, 0.9253], ["Hf", 0.0957, 0.583, 0.8236], ["Hf", 0.581, 0.1942, 0.6626], ["O", 0.0748, 0.1451, 0.8928], ["O", 0.1606, 0.3117, 0.638], ["Hf", 0.3989, 0.4091, 0.9315], ["Hf", 0.2737, 0.5293, 0.7085], ["O", 0.6577, 0.6307, 0.731], ["O", 0.5698, 0.9053, 0.6106], ["O", 0.1799, 0.3439, 0.8741], ["O", 0.352, 0.3702, 0.6277], ["Hf", 0.9089, 0.8864, 0.9089], ["O", 0.7698, 0.6347, 0.8889], ["Hf", 0.6521, 0.5667, 0.9212], ["O", 0.9621, 0.5341, 0.9449], ["O", 0.6075, 0.1373, 0.9712], ["O", 0.4147, 0.8569, 0.8712], ["Hf", 0.4992, 0.3483, 0.7534]]}, "structure_after_r2scan": {"lattice_angstrom": [[13.113, 0.0, 0.0], [0.0, 13.113, 0.0], [0.0, 0.0, 32.858]], "sites_fractional": [["In", 0.0228, 0.0236, 0.5107], ["In", 0.216, 0.243, 0.511], ["In", 0.9849, 0.4896, 0.4944], ["In", 0.2593, 0.77, 0.5001], ["In", 0.4698, 0.9712, 0.4942], ["In", 0.7361, 0.1912, 0.4947], ["In", 0.5187, 0.5006, 0.4887], ["In", 0.7567, 0.7575, 0.5044], ["Sb", 0.1312, 0.3764, 0.4498], ["Sb", 0.3562, 0.1273, 0.4552], ["Sb", 0.124, 0.8874, 0.4528], ["Sb", 0.3746, 0.6299, 0.4506], ["Sb", 0.6349, 0.3535, 0.4489], ["Sb", 0.8893, 0.1086, 0.4465], ["Sb", 0.6275, 0.8731, 0.4511], ["Sb", 0.86, 0.6222, 0.4498], ["In", 0.0008, 0.2533, 0.3997], ["In", 0.2497, 0.0022, 0.3992], ["In", 0.9981, 0.75, 0.4024], ["In", 0.2538, 0.5036, 0.3996], ["In", 0.4928, 0.2441, 0.4013], ["In", 0.7492, 0.9984, 0.3985], ["In", 0.5003, 0.7508, 0.3998], ["In", 0.7443, 0.4903, 0.3984], ["Sb", 0.125, 0.125, 0.3492], ["Sb", 0.375, 0.375, 0.3492], ["Sb", 0.125, 0.625, 0.3492], ["Sb", 0.375, 0.875, 0.3492], ["Sb", 0.625, 0.125, 0.3492], ["Sb", 0.875, 0.375, 0.3492], ["Sb", 0.625, 0.625, 0.3492], ["Sb", 0.875, 0.875, 0.3492], ["In", 0.0, 0.0, 0.2993], ["In", 0.25, 0.25, 0.2993], ["In", 0.0, 0.5, 0.2993], ["In", 0.25, 0.75, 0.2993], ["In", 0.5, 0.0, 0.2993], ["In", 0.75, 0.25, 0.2993], ["In", 0.5, 0.5, 0.2993], ["In", 0.75, 0.75, 0.2993], ["Sb", 0.125, 0.375, 0.2494], ["Sb", 0.375, 0.125, 0.2494], ["Sb", 0.125, 0.875, 0.2494], ["Sb", 0.375, 0.625, 0.2494], ["Sb", 0.625, 0.375, 0.2494], ["Sb", 0.875, 0.125, 0.2494], ["Sb", 0.625, 0.875, 0.2494], ["Sb", 0.875, 0.625, 0.2494], ["In", 0.0, 0.25, 0.1995], ["In", 0.25, 0.0, 0.1995], ["In", 0.0, 0.75, 0.1995], ["In", 0.25, 0.5, 0.1995], ["In", 0.5, 0.25, 0.1995], ["In", 0.75, 0.0, 0.1995], ["In", 0.5, 0.75, 0.1995], ["In", 0.75, 0.5, 0.1995], ["Sb", 0.125, 0.125, 0.1497], ["Sb", 0.375, 0.375, 0.1497], ["Sb", 0.125, 0.625, 0.1497], ["Sb", 0.375, 0.875, 0.1497], ["Sb", 0.625, 0.125, 0.1497], ["Sb", 0.875, 0.375, 0.1497], ["Sb", 0.625, 0.625, 0.1497], ["Sb", 0.875, 0.875, 0.1497], ["In", 0.9874, 0.0065, 0.1003], ["In", 0.2501, 0.2532, 0.1007], ["In", 0.9913, 0.5071, 0.0969], ["In", 0.2564, 0.7447, 0.1014], ["In", 0.5099, 0.9881, 0.0961], ["In", 0.7574, 0.245, 0.0985], ["In", 0.4987, 0.5012, 0.1004], ["In", 0.7508, 0.7529, 0.0947], ["Sb", 0.1273, 0.3768, 0.0496], ["Sb", 0.3847, 0.131, 0.0535], ["Sb", 0.1253, 0.8789, 0.0591], ["Sb", 0.3927, 0.6397, 0.0491], ["Sb", 0.6288, 0.3749, 0.0545], ["Sb", 0.8725, 0.1215, 0.042], ["Sb", 0.6251, 0.8704, 0.0346], ["Sb", 0.8941, 0.6496, 0.0455], ["In", 0.0339, 0.2249, 0.002], ["In", 0.2292, 0.0277, 0.0157], ["In", 0.0375, 0.7927, 0.9914], ["In", 0.2842, 0.4863, 0.0109], ["In", 0.5033, 0.26, 0.0044], ["In", 0.7279, 0.0286, 0.9845], ["In", 0.5198, 0.7151, 0.9813], ["In", 0.7533, 0.511, 0.0133], ["O", 0.9737, 0.0524, 0.7787], ["O", 0.6755, 0.0579, 0.8087], ["O", 0.9903, 0.3853, 0.6918], ["O", 0.4007, 0.41, 0.5094], ["O", 0.4151, 0.4023, 0.7947], ["Hf", 0.684, 0.321, 0.5853], ["O", 0.8296, 0.7483, 0.6924], ["O", 0.2337, 0.9413, 0.9626], ["O", 0.451, 0.9909, 0.945], ["O", 0.3688, 0.7538, 0.9509], ["Hf", 0.8349, 0.2833, 0.7187], ["O", 0.3878, 0.93, 0.7188], ["O", 0.5536, 0.317, 0.5594], ["Hf", 0.6255, 0.0505, 0.582], ["Hf", 0.3183, 0.0536, 0.8353], ["Hf", 0.4037, 0.3564, 0.5622], ["Hf", 0.3594, 0.5891, 0.8067], ["O", 0.5806, 0.0548, 0.6961], ["Hf", 0.0404, 0.5339, 0.6726], ["Hf", 0.541, 0.4256, 0.8472], ["O", 0.7123, 0.2016, 0.6991], ["O", 0.6182, 0.3412, 0.6415], ["Hf", 0.7539, 0.0326, 0.8643], ["Hf", 0.2851, 0.3412, 0.8275], ["O", 0.8775, 0.3896, 0.0086], ["O", 0.3133, 0.1435, 0.7189], ["Hf", 0.0253, 0.2531, 0.6571], ["O", 0.1245, 0.6914, 0.9543], ["O", 0.9257, 0.3243, 0.6151], ["Hf", 0.2874, 0.2615, 0.6755], ["Hf", 0.3461, 0.8946, 0.9254], ["O", 0.7604, 0.9756, 0.5965], ["Hf", 0.7339, 0.851, 0.7305], ["O", 0.8995, 0.0842, 0.5483], ["O", 0.3092, 0.3846, 0.7124], ["O", 0.2268, 0.8074, 0.8945], ["Hf", 0.7642, 0.5951, 0.6789], ["O", 0.6143, 0.5718, 0.529], ["Hf", 0.8309, 0.4965, 0.8564], ["O", 0.9446, 0.604, 0.557], ["O", 0.3501, 0.6595, 0.8674], ["O", 0.2012, 0.5421, 0.6556], ["O", 0.8907, 0.5441, 0.6485], ["O", 0.0424, 0.9347, 0.572], ["Hf", 0.0027, 0.6499, 0.9119], ["O", 0.9799, 0.8597, 0.725], ["Hf", 0.7918, 0.7402, 0.8399], ["Hf", 0.6805, 0.1005, 0.7468], ["O", 0.9435, 0.2991, 0.762], ["O", 0.3544, 0.2039, 0.5564], ["O", 0.1388, 0.0387, 0.7205], ["O", 0.4901, 0.5002, 0.5969], ["Hf", 0.4957, 0.4239, 0.6548], ["Hf", 0.9661, 0.8075, 0.6643], ["O", 0.5281, 0.4714, 0.9142], ["O", 0.7571, 0.4612, 0.9449], ["O", 0.6036, 0.5577, 0.6585], ["Hf", 0.4305, 0.8538, 0.5842], ["Hf", 0.0252, 0.0753, 0.8348], ["Hf", 0.3761, 0.6212, 0.6101], ["O", 0.4306, 0.1209, 0.8701], ["O", 0.3821, 0.5996, 0.7448], ["O", 0.4959, 0.7049, 0.5907], ["O", 0.4001, 0.388, 0.9932], ["Hf", 0.9838, 0.016, 0.7211], ["O", 0.798, 0.9921, 0.9256], ["O", 0.1841, 0.9127, 0.6545], ["Hf", 0.5476, 0.1389, 0.8279], ["O", 0.1407, 0.2466, 0.709], ["O", 0.9544, 0.9656, 0.6597], ["O", 0.9583, 0.3887, 0.5419], ["O", 0.4947, 0.7586, 0.6867], ["Hf", 0.7401, 0.5057, 0.766], ["Hf", 0.9046, 0.4769, 0.5907], ["O", 0.455, 0.2542, 0.9411], ["O", 0.0193, 0.2327, 0.8289], ["Hf", 0.285, 0.7932, 0.8392], ["O", 0.4784, 0.9982, 0.558], ["O", 0.0405, 0.453, 0.7998], ["O", 0.5725, 0.2798, 0.8434], ["Hf", 0.8735, 0.268, 0.8161], ["O", 0.1292, 0.5099, 0.7263], ["O", 0.3003, 0.5208, 0.9441], ["O", 0.0637, 0.7617, 0.62], ["O", 0.4238, 0.7544, 0.8015], ["Hf", 0.4427, 0.893, 0.7732], ["O", 0.5591, 0.1967, 0.7663], ["Hf", 0.9875, 0.7515, 0.5626], ["O", 0.0247, 0.6776, 0.7916], ["Hf", 0.18, 0.8584, 0.5981], ["O", 0.0221, 0.961, 0.8761], ["O", 0.1395, 0.7632, 0.5456], ["Hf", 0.0519, 0.287, 0.8857], ["Hf", 0.9469, 0.2314, 0.5621], ["O", 0.587, 0.8847, 0.7463], ["Hf", 0.1992, 0.4348, 0.6042], ["O", 0.0079, 0.2949, 0.9449], ["O", 0.2831, 0.9597, 0.5754], ["O", 0.3961, 0.8363, 0.5237], ["O", 0.2278, 0.3546, 0.5557], ["O", 0.3998, 0.9465, 0.6403], ["O", 0.6425, 0.7656, 0.8391], ["Hf", 0.5255, 0.9086, 0.6776], ["O", 0.7444, 0.4685, 0.5887], ["O", 0.8605, 0.5802, 0.7324], ["O", 0.6789, 0.4685, 0.8676], ["O", 0.5022, 0.5781, 0.8324], ["O", 0.6859, 0.7515, 0.5612], ["Hf", 0.072, 0.3771, 0.7513], ["O", 0.9332, 0.7581, 0.8719], ["O", 0.7633, 0.4191, 0.7147], ["O", 0.7875, 0.9897, 0.7324], ["Hf", 0.9195, 0.9999, 0.6001], ["O", 0.1425, 0.6184, 0.8822], ["O", 0.2281, 0.681, 0.805], ["Hf", 0.5098, 0.7243, 0.8604], ["Hf", 0.5188, 0.6206, 0.7071], ["O", 0.1321, 0.1144, 0.9763], ["O", 0.398, 0.5645, 0.6668], ["Hf", 0.1257, 0.0169, 0.9265], ["Hf", 0.3684, 0.0835, 0.5919], ["Hf", 0.2544, 0.6623, 0.9223], ["O", 0.0553, 0.4859, 0.6124], ["O", 0.2576, 0.0054, 0.888], ["O", 0.3228, 0.193, 0.8057], ["Hf", 0.2015, 0.16, 0.7587], ["O", 0.469, 0.2753, 0.6869], ["O", 0.5603, 0.6907, 0.9158], ["O", 0.0215, 0.6768, 0.6939], ["O", 0.9004, 0.354, 0.8758], ["O", 0.9703, 0.5593, 0.8618], ["Hf", 0.2779, 0.0027, 0.6836], ["O", 0.3925, 0.3789, 0.8706], ["O", 0.8046, 0.8941, 0.8575], ["Hf", 0.7221, 0.8256, 0.6134], ["O", 0.5046, 0.1198, 0.6179], ["O", 0.6858, 0.1746, 0.6114], ["Hf", 0.8976, 0.4047, 0.9523], ["O", 0.6109, 0.4257, 0.7842], ["O", 0.9374, 0.1699, 0.6964], ["O", 0.7803, 0.2099, 0.7698], ["O", 0.2866, 0.1226, 0.6424], ["O", 0.1812, 0.303, 0.7811], ["O", 0.6222, 0.092, 0.8834], ["O", 0.8626, 0.1282, 0.8489], ["O", 0.6373, 0.601, 0.9808], ["O", 0.6779, 0.8622, 0.673], ["O", 0.7294, 0.6738, 0.6278], ["O", 0.8154, 0.7832, 0.777], ["Hf", 0.9358, 0.7097, 0.7479], ["O", 0.8828, 0.824, 0.6093], ["O", 0.168, 0.0761, 0.8112], ["Hf", 0.623, 0.6026, 0.586], ["O", 0.308, 0.7627, 0.6039], ["O", 0.8982, 0.8153, 0.5229], ["O", 0.8114, 0.4068, 0.8058], ["O", 0.2922, 0.5367, 0.5768], ["O", 0.7936, 0.5991, 0.8107], ["O", 0.2985, 0.9167, 0.8031], ["O", 0.4591, 0.0216, 0.8027], ["O", 0.0185, 0.9307, 0.953], ["O", 0.99, 0.1428, 0.6134], ["O", 0.5152, 0.457, 0.7143], ["O", 0.9251, 0.7598, 0.9478], ["O", 0.2438, 0.4901, 0.8144], ["O", 0.6442, 0.0907, 0.5262], ["O", 0.7949, 0.2647, 0.5476], ["O", 0.0739, 0.1785, 0.5291], ["Hf", 0.5113, 0.1168, 0.9253], ["Hf", 0.1016, 0.577, 0.8238], ["Hf", 0.5864, 0.1896, 0.6624], ["O", 0.0813, 0.1412, 0.8927], ["O", 0.165, 0.3045, 0.6376], ["Hf", 0.4038, 0.4044, 0.9312], ["Hf", 0.2771, 0.5255, 0.7086], ["O", 0.6618, 0.623, 0.7312], ["O", 0.5745, 0.8985, 0.6112], ["O", 0.1867, 0.3379, 0.8739], ["O", 0.3548, 0.3647, 0.6281], ["Hf", 0.914, 0.8828, 0.909], ["O", 0.7758, 0.6312, 0.8886], ["Hf", 0.6576, 0.5628, 0.9208], ["O", 0.9683, 0.531, 0.9455], ["O", 0.6137, 0.1352, 0.9713], ["O", 0.4204, 0.8525, 0.8709], ["Hf", 0.507, 0.343, 0.7539]]}, "definitions": "The barrier for holes is the channel's valence edge less the insulator's, and that for electrons is the insulator's conduction edge less the channel's. By our own rule, the glass's valence edge passes over one filled level for every 20 anions, which in oxides usually puts it 0.2 to 0.7 eV under the highest, and with nitrogen can put it further. Its conduction edge passes over up to as many empty levels that are spread over fewer than ten atoms.", "notes_on_the_results": {"caveats": ["The channel has next to no gap in this calculation, and any that the real one has would lower the barrier for electrons."]}, "run_times": ["r²SCAN and HSE06 on the channel's crystal in our DFT code (8 atoms): 59 s on 16 vCPUs (AMD EPYC).", "melt, quench and vibrations of the glass with PET-MAD, 6 runs (99 atoms): 858 to 1,550 s each on 4 vCPUs (AMD EPYC, Intel Xeon).", "r²SCAN relaxation of the glass in our DFT code, 6 runs (99 atoms): 121 to 575 s each on 16 vCPUs (AMD EPYC, Intel Xeon).", "levels of the glass in our DFT code, once with HSE06 and twice with dielectric-dependent PBE0, 6 runs (99 atoms): 457 to 883 s each on 16 vCPUs (AMD EPYC, Intel Xeon).", "melt and quench of the insulator on the channel with PET-MAD, 10 runs (274 atoms): 652 to 1,448 s each on 16 vCPUs (AMD EPYC, Intel Xeon).", "r²SCAN relaxation of the stack in our DFT code, 10 runs (274 atoms): 371 to 1,064 s each on 16 vCPUs (AMD EPYC)."]}